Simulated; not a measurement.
{"series": "Metals through monolayer 1H-MoSe₂ with O in place of one Se of the upper face", "what_changes": "the metal", "about": "These values are gathered from the members' own records, and the series may have further members that aren't given here. A pair of members is compared in the methods that have both. The methods disagree on it if two put it in opposite orders, each by more than any stated margin, and it's otherwise too close to tell if one is within that margin. Signs are counted likewise. A percentage is null where the mean size is within the margin. Agreement between methods doesn't show that they're right.", "quantities": [{"quantity": "the barrier for one neutral atom to pass through, from where it lands on the upper face (0 where it falls into the opening; a low one can hide a deep trap, as it leaves out the energy to get away), in eV", "methods_and_checks": ["Plane-wave PAW DFT in our DFT code, on a neutral, free-standing sheet. r²SCAN+rVV10 (in TaS₂ and NbS₂, rev-vdW-DF2) relaxed the minima and paths, which the learned potential PET-MAD-S 1.6 proposed, and the other functionals are single points at its structures. The barriers are unchecked, as we found no measured one for a metal's passage through a known opening. Against related measurements, mostly on supported sheets or bulk crystals, r²SCAN+rVV10 missed two of our marks. Taking a top under the free atom's energy plus 0.3 eV as passable, it gave 4 of 5 reported outcomes (3 of them inferred with DFT's help), but not the only one that was blocked, Au at bilayer silica. For K on graphene it gave a binding 46% (0.46 eV) stronger, and a height just over 7% lower, than those on graphite, against marks of 25% and 7%. It met our marks on 6 bond lengths in graphene's holes (1.2% off on average; 4 are EXAFS fits of N-doped carbon powders) and on adatoms' sites and magnetism (5 of 6 right, but not Co's site). The search can miss a lower path or minimum. A second one, with other random starts and twice the effort, moved 5 of 58 random cases' barriers by over 0.1 eV: one down by 0.4 eV (53%), and four up by 8 to 14%. Another learned potential led DFT to a barrier over 0.1 eV lower in 2 of 27 (by 4 to 5%), and to such a deeper minimum in 1 of 28 (by 7% of its binding). Cells about twice as large moved 10 barriers by 0.05 eV on average (1.5% of their mean, but 45% of the smallest), and their binding energies by up to 7%, though the cases that depend most on the k-mesh weren't among them. In 4 cases VASP, on the same structures, differed by up to 0.02 eV in the barrier (at most 8%) and up to 0.13 eV in the binding energy (29% of that one)."], "members": [{"member": "Li", "r²SCAN+rVV10": 3.75, "HSE06+rVV10": 3.47, "rev-vdW-DF2": 3.88, "RPBE": 3.7}, {"member": "Na", "r²SCAN+rVV10": 5.48, "HSE06+rVV10": 5.14, "rev-vdW-DF2": 5.36, "RPBE": 5.35}, {"member": "Mg", "r²SCAN+rVV10": 3.82, "HSE06+rVV10": 3.65, "rev-vdW-DF2": 4.29, "RPBE": 4.02}, {"member": "Al", "r²SCAN+rVV10": 2.88, "HSE06+rVV10": 2.66, "rev-vdW-DF2": 3.1, "RPBE": 2.91}, {"member": "K", "r²SCAN+rVV10": 7.65, "HSE06+rVV10": 7.09, "rev-vdW-DF2": 7.46, "RPBE": 7.78}, {"member": "Ca", "note": "In r²SCAN+rVV10 the cell's moment is 2 μB at the upper landing and 0 at the top, so the barrier assumes that the spin changes freely on the way.", "r²SCAN+rVV10": 4.17, "HSE06+rVV10": 3.9, "rev-vdW-DF2": 4.11, "RPBE": 3.8}, {"member": "Sc", "note": "On the way from below the atom meets a trap, out of which it has to climb about 2.2 eV in r²SCAN+rVV10, more than the barrier from that side.", "r²SCAN+rVV10": 2.72, "HSE06+rVV10": 2.74, "rev-vdW-DF2": 2.72, "RPBE": 2.58}, {"member": "Ti", "note": "On the way from below the atom meets a trap, out of which it has to climb about 1.3 eV in r²SCAN+rVV10, more than the barrier from that side. In r²SCAN+rVV10 the cell's moment is 2 μB at the upper landing and 0 at the top, so the barrier assumes that the spin changes freely on the way.", "r²SCAN+rVV10": 1.28, "HSE06+rVV10": 1.04, "rev-vdW-DF2": 1.14, "RPBE": 1.23}, {"member": "V", "note": "A trap lies on the path, out of which the atom has to climb about 2.7 eV in r²SCAN+rVV10, more than the barrier from above. In r²SCAN+rVV10 the cell's moment is 5 μB at the upper landing and 1 at the top, so the barrier assumes that the spin changes freely on the way.", "HSE06+rVV10": 2.25, "rev-vdW-DF2": 1.42, "RPBE": 1.6}, {"member": "Cr", "note": "In r²SCAN+rVV10 the cell's moment is 6 μB at the upper landing and 2 at the top, so the barrier assumes that the spin changes freely on the way.", "r²SCAN+rVV10": 2.15, "HSE06+rVV10": 2.24, "rev-vdW-DF2": 1.44, "RPBE": 1.85}, {"member": "Mn", "note": "In r²SCAN+rVV10 the cell's moment is 5 μB at the upper landing and 1 at the top, so the barrier assumes that the spin changes freely on the way.", "r²SCAN+rVV10": 2.39, "HSE06+rVV10": 2.93, "rev-vdW-DF2": 1.52, "RPBE": 1.9}, {"member": "Fe", "note": "In r²SCAN+rVV10 the cell's moment is 4 μB at the upper landing and 2 at the top, so the barrier assumes that the spin changes freely on the way.", "r²SCAN+rVV10": 1.28, "HSE06+rVV10": 1.58, "rev-vdW-DF2": 0.83, "RPBE": 1.15}, {"member": "Co", "note": "In r²SCAN+rVV10 the cell's moment is 3 μB at the upper landing and 1 at the top, so the barrier assumes that the spin changes freely on the way.", "r²SCAN+rVV10": 1.52, "HSE06+rVV10": 1.92, "rev-vdW-DF2": 1.15, "RPBE": 1.45}, {"member": "Ni", "note": "A trap lies on the path, out of which the atom has to climb about 1.2 eV in r²SCAN+rVV10, more than the barrier from above. The path crosses the sheet about 3.7 Å from the defect's middle, and so beside the opening.", "r²SCAN+rVV10": 0.95, "HSE06+rVV10": 0.99, "rev-vdW-DF2": 0.92, "RPBE": 0.93}, {"member": "Cu", "note": "The path crosses the sheet about 3.8 Å from the defect's middle, and so beside the opening.", "r²SCAN+rVV10": 1.8, "HSE06+rVV10": 1.78, "rev-vdW-DF2": 1.96, "RPBE": 2.17}, {"member": "Zn", "r²SCAN+rVV10": 3.52, "HSE06+rVV10": 3.27, "rev-vdW-DF2": 3.92, "RPBE": 4.07}, {"member": "Ga", "r²SCAN+rVV10": 3.62, "HSE06+rVV10": 3.38, "rev-vdW-DF2": 3.83, "RPBE": 3.81}, {"member": "Sr", "note": "In r²SCAN+rVV10 the cell's moment is 2 μB at the upper landing and 0 at the top, so the barrier assumes that the spin changes freely on the way.", "r²SCAN+rVV10": 5.52, "HSE06+rVV10": 4.91, "rev-vdW-DF2": 5.15, "RPBE": 5.32}, {"member": "Y", "note": "On the way from below the atom meets a trap, out of which it has to climb about 2.5 eV in r²SCAN+rVV10, more than the barrier from that side. In r²SCAN+rVV10 the cell's moment is 3 μB at the upper landing and 1 at the top, so the barrier assumes that the spin changes freely on the way.", "r²SCAN+rVV10": 2.53, "HSE06+rVV10": 2.54, "rev-vdW-DF2": 2.55, "RPBE": 2.15}, {"member": "Zr", "note": "A trap lies on the path, out of which the atom has to climb about 2.3 eV in r²SCAN+rVV10, more than the barrier from above. On the way from below the atom meets a trap, out of which it has to climb about 1.8 eV in r²SCAN+rVV10, more than the barrier from that side. The highest hop stays outside the sheet, on one face, so the crossing itself is easier than the barrier. The top is a crossing of two electronic states, and not a smooth saddle. Other functionals would put that crossing elsewhere, so their single points there are probably too low.", "r²SCAN+rVV10": 1.43, "HSE06+rVV10": 1.67, "rev-vdW-DF2": 1.41, "RPBE": 1.13}, {"member": "Nb", "note": "A trap lies on the path, out of which the atom has to climb about 2.1 eV in r²SCAN+rVV10, more than the barrier from above. On the way from below the atom meets a trap, out of which it has to climb about 1.6 eV in r²SCAN+rVV10, more than the barrier from that side. The highest hop stays outside the sheet, on one face, so the crossing itself is easier than the barrier. In r²SCAN+rVV10 the cell's moment is 3 μB at the upper landing and 1 at the top, so the barrier assumes that the spin changes freely on the way.", "r²SCAN+rVV10": 1.17, "HSE06+rVV10": 1.24, "rev-vdW-DF2": 0.96, "RPBE": 0.85}, {"member": "Mo", "note": "A trap lies on the path, out of which the atom has to climb about 2.1 eV in r²SCAN+rVV10, more than the barrier from above. On the way from below the atom meets a trap, out of which it has to climb about 1.8 eV in r²SCAN+rVV10, more than the barrier from that side. A negative barrier means that those single points put the top's structure under the landing's, so that they show no barrier at that structure. In r²SCAN+rVV10 the cell's moment is 4 μB at the upper landing and 2 at the top, so the barrier assumes that the spin changes freely on the way.", "r²SCAN+rVV10": 0.91, "HSE06+rVV10": 0.98, "rev-vdW-DF2": 0.67, "RPBE": 0.63}, {"member": "Ru", "note": "A trap lies on the path, out of which the atom has to climb about 1.6 eV in r²SCAN+rVV10, more than the barrier from above. On the way from below the atom meets a trap, out of which it has to climb about 1.5 eV in r²SCAN+rVV10, more than the barrier from that side. In r²SCAN+rVV10 the cell's moment is 2 μB at the upper landing and 0 at the top, so the barrier assumes that the spin changes freely on the way.", "r²SCAN+rVV10": 1.05, "HSE06+rVV10": 1.2, "rev-vdW-DF2": 0.67, "RPBE": 0.94}, {"member": "Rh", "r²SCAN+rVV10": 1.69, "HSE06+rVV10": 1.62, "rev-vdW-DF2": 1.57, "RPBE": 1.91}, {"member": "Pd", "r²SCAN+rVV10": 3.06, "HSE06+rVV10": 3.23, "rev-vdW-DF2": 2.94, "RPBE": 3.17}, {"member": "Ag", "r²SCAN+rVV10": 3.92, "HSE06+rVV10": 3.57, "rev-vdW-DF2": 4.0, "RPBE": 4.44}, {"member": "Cd", "r²SCAN+rVV10": 4.96, "HSE06+rVV10": 4.45, "rev-vdW-DF2": 5.26, "RPBE": 5.58}, {"member": "In", "r²SCAN+rVV10": 5.25, "HSE06+rVV10": 4.8, "rev-vdW-DF2": 5.34, "RPBE": 5.42}, {"member": "Sn", "note": "In r²SCAN+rVV10 the cell's moment is 2 μB at the upper landing and 0 at the top, so the barrier assumes that the spin changes freely on the way.", "r²SCAN+rVV10": 4.37, "HSE06+rVV10": 3.8, "rev-vdW-DF2": 4.41, "RPBE": 4.55}, {"member": "Sb", "note": "In r²SCAN+rVV10 the cell's moment is 3 μB at the upper landing and 1 at the top, so the barrier assumes that the spin changes freely on the way.", "r²SCAN+rVV10": 4.55, "HSE06+rVV10": 3.99, "rev-vdW-DF2": 4.27, "RPBE": 4.59}, {"member": "Cs", "r²SCAN+rVV10": 10.26, "HSE06+rVV10": 9.26, "rev-vdW-DF2": 9.92, "RPBE": 10.4}, {"member": "Hf", "note": "On the way from below the atom meets a trap, out of which it has to climb about 1.8 eV in r²SCAN+rVV10, more than the barrier from that side. The highest hop stays outside the sheet, on one face, so the crossing itself is easier than the barrier. A negative barrier means that those single points put the top's structure under the landing's, so that they show no barrier at that structure. In r²SCAN+rVV10 the opening holds the atom 2.3 eV more tightly than the perfect sheet does, so getting away costs more than passing.", "r²SCAN+rVV10": 1.93, "HSE06+rVV10": 2.16, "rev-vdW-DF2": 1.85, "RPBE": 1.58}, {"member": "Ta", "note": "A trap lies on the path, out of which the atom has to climb about 2.6 eV in r²SCAN+rVV10, more than the barrier from above. In r²SCAN+rVV10 the opening holds the atom 2.9 eV more tightly than the perfect sheet does, so getting away costs more than passing. At the landing from below the guest has pulled one of the sheet's atoms from its place, so the opening has changed.", "r²SCAN+rVV10": 0.85, "HSE06+rVV10": 1.13, "rev-vdW-DF2": 0.79, "RPBE": 0.5}, {"member": "W", "note": "A trap lies on the path, out of which the atom has to climb about 2.8 eV in r²SCAN+rVV10, more than the barrier from above. On the way from below the atom meets a trap, out of which it has to climb about 2.1 eV in r²SCAN+rVV10, more than the barrier from that side. A negative barrier means that those single points put the top's structure under the landing's, so that they show no barrier at that structure. The top is a crossing of two electronic states, and not a smooth saddle. Other functionals would put that crossing elsewhere, so their single points there are probably too low.", "r²SCAN+rVV10": 0.99, "HSE06+rVV10": 1.04, "rev-vdW-DF2": 0.91, "RPBE": 0.7}, {"member": "Re", "note": "A trap lies on the path, out of which the atom has to climb about 1.1 eV in r²SCAN+rVV10, more than the barrier from above.", "r²SCAN+rVV10": 0.23, "HSE06+rVV10": 0.26, "rev-vdW-DF2": 0.21, "RPBE": 0.2}, {"member": "Ir", "note": "From above the atom can stop at a height of 2.3 Å, but a way that never rises more than 0.1 eV above that leads on to a minimum that is 0.62 eV lower, in r²SCAN+rVV10 on the coarser k-mesh. So that minimum is taken as the landing. A trap lies on the path, out of which the atom has to climb about 1.6 eV in r²SCAN+rVV10, more than the barrier from above. On the way from below the atom meets a trap, out of which it has to climb about 1.4 eV in r²SCAN+rVV10, more than the barrier from that side.", "r²SCAN+rVV10": 1.36, "HSE06+rVV10": 1.19, "rev-vdW-DF2": 1.34, "RPBE": 1.33}, {"member": "Pt", "r²SCAN+rVV10": 1.98, "HSE06+rVV10": 1.67, "rev-vdW-DF2": 2.07, "RPBE": 2.4}, {"member": "Au", "r²SCAN+rVV10": 3.47, "HSE06+rVV10": 3.07, "rev-vdW-DF2": 3.64, "RPBE": 4.17}, {"member": "Pb", "note": "In r²SCAN+rVV10 the cell's moment is 2 μB at the upper landing and 0 at the top, so the barrier assumes that the spin changes freely on the way.", "r²SCAN+rVV10": 5.27, "HSE06+rVV10": 4.67, "rev-vdW-DF2": 5.12, "RPBE": 5.25}, {"member": "Bi", "note": "In r²SCAN+rVV10 the cell's moment is 3 μB at the upper landing and 1 at the top, so the barrier assumes that the spin changes freely on the way.", "r²SCAN+rVV10": 5.38, "HSE06+rVV10": 4.66, "rev-vdW-DF2": 4.98, "RPBE": 5.4}]}, {"quantity": "the atom's binding energy in the deepest minimum that was found at the opening with the sheet's atoms in their places, from the free atom (positive where it binds), in eV", "methods_and_checks": ["Plane-wave PAW DFT in our DFT code, on a neutral, free-standing sheet. r²SCAN+rVV10 (in TaS₂ and NbS₂, rev-vdW-DF2) relaxed the minima and paths, which the learned potential PET-MAD-S 1.6 proposed, and the other functionals are single points at its structures. The barriers are unchecked, as we found no measured one for a metal's passage through a known opening. Against related measurements, mostly on supported sheets or bulk crystals, r²SCAN+rVV10 missed two of our marks. Taking a top under the free atom's energy plus 0.3 eV as passable, it gave 4 of 5 reported outcomes (3 of them inferred with DFT's help), but not the only one that was blocked, Au at bilayer silica. For K on graphene it gave a binding 46% (0.46 eV) stronger, and a height just over 7% lower, than those on graphite, against marks of 25% and 7%. It met our marks on 6 bond lengths in graphene's holes (1.2% off on average; 4 are EXAFS fits of N-doped carbon powders) and on adatoms' sites and magnetism (5 of 6 right, but not Co's site). The search can miss a lower path or minimum. A second one, with other random starts and twice the effort, moved 5 of 58 random cases' barriers by over 0.1 eV: one down by 0.4 eV (53%), and four up by 8 to 14%. Another learned potential led DFT to a barrier over 0.1 eV lower in 2 of 27 (by 4 to 5%), and to such a deeper minimum in 1 of 28 (by 7% of its binding). Cells about twice as large moved 10 barriers by 0.05 eV on average (1.5% of their mean, but 45% of the smallest), and their binding energies by up to 7%, though the cases that depend most on the k-mesh weren't among them. In 4 cases VASP, on the same structures, differed by up to 0.02 eV in the barrier (at most 8%) and up to 0.13 eV in the binding energy (29% of that one)."], "members": [{"member": "Li", "r²SCAN+rVV10": 2.17, "HSE06+rVV10": 2.21, "rev-vdW-DF2": 1.97, "RPBE": 1.6}, {"member": "Na", "r²SCAN+rVV10": 1.72, "HSE06+rVV10": 1.68, "rev-vdW-DF2": 1.37}, {"member": "Mg", "r²SCAN+rVV10": 1.21, "HSE06+rVV10": 1.11, "rev-vdW-DF2": 1.03, "RPBE": 0.56}, {"member": "Al", "r²SCAN+rVV10": 2.36, "HSE06+rVV10": 2.54, "rev-vdW-DF2": 2.2, "RPBE": 1.55}, {"member": "K", "r²SCAN+rVV10": 2.23, "HSE06+rVV10": 2.18, "rev-vdW-DF2": 1.87, "RPBE": 1.36}, {"member": "Ca", "r²SCAN+rVV10": 2.61, "HSE06+rVV10": 2.39, "rev-vdW-DF2": 2.15, "RPBE": 1.45}, {"member": "Sc", "r²SCAN+rVV10": 3.74, "HSE06+rVV10": 3.73, "rev-vdW-DF2": 3.52, "RPBE": 2.73}, {"member": "Ti", "r²SCAN+rVV10": 3.3, "HSE06+rVV10": 3.32, "rev-vdW-DF2": 3.65, "RPBE": 2.84}, {"member": "V", "note": "In r²SCAN+rVV10 a minimum with an atom of the sheet out of its place lies 0.51 eV deeper.", "r²SCAN+rVV10": 2.62, "HSE06+rVV10": 2.43, "rev-vdW-DF2": 2.87, "RPBE": 2.09}, {"member": "Cr", "r²SCAN+rVV10": 1.44, "HSE06+rVV10": 1.25, "rev-vdW-DF2": 1.43, "RPBE": 0.81}, {"member": "Mn", "r²SCAN+rVV10": 1.55, "HSE06+rVV10": 1.37, "rev-vdW-DF2": 1.26, "RPBE": 0.68}, {"member": "Fe", "r²SCAN+rVV10": 1.95, "HSE06+rVV10": 1.37, "rev-vdW-DF2": 1.83, "RPBE": 1.16}, {"member": "Co", "r²SCAN+rVV10": 2.04, "HSE06+rVV10": 1.51, "rev-vdW-DF2": 2.09, "RPBE": 1.32}, {"member": "Ni", "note": "The path crosses the sheet about 3.7 Å from the defect's middle, and so beside the opening.", "r²SCAN+rVV10": 2.85, "HSE06+rVV10": 1.97, "rev-vdW-DF2": 3.01, "RPBE": 2.28}, {"member": "Cu", "note": "The path crosses the sheet about 3.8 Å from the defect's middle, and so beside the opening.", "r²SCAN+rVV10": 1.63, "HSE06+rVV10": 1.29, "rev-vdW-DF2": 1.2, "RPBE": 0.67}, {"member": "Zn", "r²SCAN+rVV10": 0.47, "HSE06+rVV10": 0.44, "rev-vdW-DF2": 0.31, "RPBE": -0.21}, {"member": "Ga", "r²SCAN+rVV10": 1.86, "HSE06+rVV10": 1.98, "rev-vdW-DF2": 1.68, "RPBE": 0.97}, {"member": "Sr", "r²SCAN+rVV10": 2.66, "HSE06+rVV10": 2.55, "rev-vdW-DF2": 1.95, "RPBE": 1.18}, {"member": "Y", "r²SCAN+rVV10": 3.66, "HSE06+rVV10": 3.9, "rev-vdW-DF2": 3.33, "RPBE": 2.5}, {"member": "Zr", "note": "In r²SCAN+rVV10 a minimum with an atom of the sheet out of its place lies 0.29 eV deeper. The top is a crossing of two electronic states, and not a smooth saddle. Other functionals would put that crossing elsewhere, so their single points there are probably too low.", "r²SCAN+rVV10": 4.18, "HSE06+rVV10": 4.67, "rev-vdW-DF2": 4.45, "RPBE": 3.43}, {"member": "Nb", "note": "In r²SCAN+rVV10 a minimum with an atom of the sheet out of its place lies 0.2 eV deeper. In its deepest minimum the guest has taken the site of one Mo, which it has pushed 2.0 Å away. That minimum still counts, as that atom keeps at least half of its bonds.", "r²SCAN+rVV10": 3.73, "HSE06+rVV10": 4.06, "rev-vdW-DF2": 4.22, "RPBE": 3.19}, {"member": "Mo", "r²SCAN+rVV10": 2.52, "HSE06+rVV10": 2.59, "rev-vdW-DF2": 3.26, "RPBE": 2.06}, {"member": "Ru", "r²SCAN+rVV10": 2.86, "HSE06+rVV10": 2.52, "rev-vdW-DF2": 3.38, "RPBE": 2.1}, {"member": "Rh", "r²SCAN+rVV10": 2.73, "HSE06+rVV10": 2.42, "rev-vdW-DF2": 3.05, "RPBE": 2.17}, {"member": "Pd", "r²SCAN+rVV10": 2.5, "HSE06+rVV10": 2.06, "rev-vdW-DF2": 2.19, "RPBE": 1.42}, {"member": "Ag", "r²SCAN+rVV10": 0.95, "HSE06+rVV10": 0.8, "rev-vdW-DF2": 0.74, "RPBE": 0.1}, {"member": "Cd", "r²SCAN+rVV10": 0.52, "HSE06+rVV10": 0.49, "rev-vdW-DF2": 0.35, "RPBE": -0.21}, {"member": "In", "r²SCAN+rVV10": 1.8, "HSE06+rVV10": 1.9, "rev-vdW-DF2": 1.58, "RPBE": 0.82}, {"member": "Sn", "r²SCAN+rVV10": 1.45, "HSE06+rVV10": 1.45, "rev-vdW-DF2": 1.46, "RPBE": 0.67}, {"member": "Sb", "r²SCAN+rVV10": 0.44, "HSE06+rVV10": 0.5, "rev-vdW-DF2": 0.5, "RPBE": -0.1}, {"member": "Cs", "r²SCAN+rVV10": 2.51, "HSE06+rVV10": 2.5, "rev-vdW-DF2": 2.13, "RPBE": 1.47}, {"member": "Hf", "note": "In r²SCAN+rVV10 a minimum with an atom of the sheet out of its place lies 0.87 eV deeper. In its deepest minimum the guest has taken the site of one Mo, which it has pushed 2.1 Å away. That minimum still counts, as that atom keeps at least half of its bonds.", "r²SCAN+rVV10": 4.64, "HSE06+rVV10": 4.52, "rev-vdW-DF2": 4.38, "RPBE": 3.74}, {"member": "Ta", "note": "In r²SCAN+rVV10 a minimum with an atom of the sheet out of its place lies 0.82 eV deeper. At the landing from below the guest has pulled one of the sheet's atoms from its place, so the opening has changed.", "r²SCAN+rVV10": 5.4, "HSE06+rVV10": 5.17, "rev-vdW-DF2": 5.37, "RPBE": 4.87}, {"member": "W", "note": "In r²SCAN+rVV10 a minimum with an atom of the sheet out of its place lies 1.0 eV deeper. The top is a crossing of two electronic states, and not a smooth saddle. Other functionals would put that crossing elsewhere, so their single points there are probably too low.", "r²SCAN+rVV10": 4.21, "HSE06+rVV10": 4.35, "rev-vdW-DF2": 4.65, "RPBE": 3.44}, {"member": "Re", "r²SCAN+rVV10": 3.44, "HSE06+rVV10": 3.24, "rev-vdW-DF2": 3.54, "RPBE": 2.46}, {"member": "Ir", "r²SCAN+rVV10": 3.49, "HSE06+rVV10": 3.44, "rev-vdW-DF2": 3.69, "RPBE": 2.47}, {"member": "Pt", "r²SCAN+rVV10": 3.0, "HSE06+rVV10": 2.83, "rev-vdW-DF2": 2.97, "RPBE": 2.08}, {"member": "Au", "r²SCAN+rVV10": 1.02, "HSE06+rVV10": 0.85, "rev-vdW-DF2": 0.9, "RPBE": 0.27}, {"member": "Pb", "r²SCAN+rVV10": 1.36, "HSE06+rVV10": 1.37, "rev-vdW-DF2": 1.39, "RPBE": 0.6}, {"member": "Bi", "r²SCAN+rVV10": 0.51, "HSE06+rVV10": 0.56, "rev-vdW-DF2": 0.56, "RPBE": -0.06}]}]}